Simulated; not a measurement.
{"formula": "La2SiO5", "space_group": "P2_1/c", "property": "elastic stiffness", "method": {"name": "r²SCAN, from the stresses under strains of about 1% with the atoms relaxed, at 0 K", "program": "dft", "known_error": "In our tests of r²SCAN on semiconductors and insulators without moments, the bulk modulus was typically 6% from the measured one (167 crystals), and the shear modulus 4%, mostly too high (57)."}, "notes": ["The constants are the independent ones, in Voigt's notation, with x along a and y in the plane of a and b.", "The first three moduli are a polycrystal's, as Hill's means of Reuss's and Voigt's bounds, and they give the sound speeds and the Debye temperature. The hydrostatic bulk modulus is a single crystal's, in the limit of zero pressure. The minimum conductivity is Cahill's estimate of what vibrations alone would carry in the same solid fully disordered, at high temperature, and isn't the crystal's.", "An elastically stable crystal can still have unstable vibrations.", "The remaining notes are on the crystal's structure and ground state.", "The gap in r²SCAN is typically 20 to 30% too narrow, by our tests."], "caution": "Some of these results are doubtful; see the notes after them.", "values": {"bulk_modulus_GPa": 101, "shear_modulus_GPa": 44.9, "young_modulus_GPa": 117, "poisson_ratio": 0.31, "elastically_stable": true, "elastic_constants_GPa": {"C11": 166, "C12": 75.3, "C13": 102, "C22": 92.2, "C23": 99.8, "C33": 234, "C44": 67.8, "C55": 64.7, "C66": 60.6, "C15": -7.9, "C25": 16.2, "C35": -1.4, "C46": 9.4}, "density_g_per_cm3": 5.46, "hydrostatic_bulk_modulus_GPa": 85.4, "bulk_modulus_bounds_GPa": [85.4, 116], "shear_modulus_bounds_GPa": [36.8, 53.0], "universal_anisotropy_index": 2.6, "bulk_over_shear_modulus": 2.25, "young_moduli_along_x_y_z_GPa": [95.6, 35.8, 119], "linear_compressibilities_along_x_y_z_per_TPa": [1.45, 11.5, -1.3], "longitudinal_sound_speed_km_per_s": 5.43, "transverse_sound_speed_km_per_s": 2.87, "mean_sound_speed_km_per_s": 3.21, "debye_temperature_K": 390, "minimum_lattice_thermal_conductivity_W_per_m_K": 1.0}, "structure": {"cell": {"a": 9.306, "b": 7.591, "c": 7.023, "beta": 108.85}, "sites": [["La", "4e", 0.0106, 0.125, 0.233], ["La", "4e", 0.3895, 0.1566, 0.0946], ["Si", "4e", 0.299, 0.5756, 0.0421], ["O", "4e", 0.112, 0.1269, 0.9531], ["O", "4e", 0.1207, 0.6314, 0.9945], ["O", "4e", 0.2916, 0.0724, 0.3674], ["O", "4e", 0.3656, 0.0371, 0.7514], ["O", "4e", 0.4087, 0.7414, 0.053]], "relaxed_in": "r²SCAN", "starting_structure": "a calculated one from the Materials Project"}, "ground_state": {"method": "r²SCAN", "program": "dft", "energy_above_hull_meV_per_atom": 0, "magnetic_order": "none"}, "notes_on_the_results": {"notes": ["The crystal is so anisotropic that its polycrystal's moduli are only a rough guide.", "The remaining notes are on the crystal's structure and ground state.", "Learned potentials relaxed some other structures of this formula and put them higher, and DFT didn't calculate them, so one may still be lower."]}, "run_times": {"this_property": ["r²SCAN relaxation in a fixed cell for the elastic constants (32 atoms, 48 k-points, 7 steps): 3.6 min on 4 vCPUs (Intel Xeon 6975P-C).", "r²SCAN relaxation in a fixed cell for the elastic constants, 3 runs (32 atoms, 48 k-points): from 11 s (6 steps) to 12 s (7 steps) on one H100 GPU, summing to 35 s.", "r²SCAN relaxation in a fixed cell for the elastic constants, 5 runs (32 atoms, 48 k-points): from 30 s (4 steps) to 2.0 min (6 steps) on 16 vCPUs, summing to 5.8 min.", "Together these used 1.8 vCPU-hours and 35 s of an H100."]}}